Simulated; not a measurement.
{"formula": "Sc3In3ZrSe8", "space_group": "R-3m", "property": "point defect", "of": {"defect": "In vacancy"}, "method": {"name": "r²SCAN+rVV10 supercell at one k-point, searched from several starting structures in PBEsol, corrected for its size, and set against HSE06's band edges", "program": "VASP 6.6.1, with our DFT code for the band edges and the permittivity, and pydefect 0.10.1 for the correction", "known_error": "This sort of defect wasn't checked systematically, but donors' levels deeper than 0.1 eV were 0.4 eV from measured ones on average, and anion vacancies' 0.6 eV; formation energies were 0.5 eV off for Schottky and Frenkel pairs, nearly all in halides, and a like calculation of neutral oxygen vacancies was 0.8 eV off; those tests had no host whose gap r²SCAN closes."}, "notes": ["Charges from +1 to −1 were calculated, in a supercell of 60 atoms whose images lie 11.7 Å apart. There, at one mean-value k-point, away from Γ, VASP relaxed six defect structures with PBEsol, and then, with r²SCAN+rVV10, the best at each charge that the defect held. A relaxation stops, often at its first step in the second functional, once it is predicted to gain under 4 meV more in the first or 8 meV in the second, and that gain is counted. One that runs out of steps may have up to 50 meV left. The size correction (after Kumagai and Oba) uses a static permittivity of 26 to 39 by axis, from our DFT code's perturbation theory with r²SCAN. That functional gives this crystal next to no gap, so the permittivity is a rough one, from a coarse k-mesh that avoids the points of high symmetry, and with the response to a field in HSE06."], "caution": "Some of these results are doubtful; see the notes after them.", "structure": {"cell": {"a": 7.719, "c": 22.773}, "sites": [["Sc", "9d", 0.5, 0, 0.5], ["In", "9e", 0.5, 0, 0], ["Zr", "3b", 0, 0, 0.5], ["Se", "6c", 0, 0, 0.2335], ["Se", "18h", 0.1662, 0.8338, 0.568]], "relaxed_in": "r²SCAN+rVV10", "starting_structure": "a calculated one from the Alexandria database"}, "values": {"host_band_gap_eV": 0.29, "stable_charges": [0, -1], "transition_levels": [{"charges": "0/-1", "above_valence_band_eV": 0.0, "below_conduction_band_eV": 0.29, "kind": "shallow acceptor"}], "formation_energy_with_fermi_level_at_valence_band_top_eV": {"0": -0.13, "-1": -0.12}, "formation_energy_with_fermi_level_in_mid_gap_eV": -0.27, "growth_for_these_energies": {"favours_the_defect": "most", "chemical_potentials_from_elements_at_0_K_eV": {"In": 0.0}, "in_equilibrium_with": ["the phases into which the crystal would decompose, in its place", "elemental In"]}}, "ground_state": {"method": "r²SCAN+rVV10", "program": "our DFT code", "energy_above_hull_meV_per_atom": 26, "magnetic_order": "none"}, "notes_on_the_results": {"notes": ["Its formation energy is below zero at every Fermi level, so either the crystal takes up this defect in bulk, or a competing phase that would limit it isn't listed.", "Aligned by the mean electrostatic potential, HSE06's valence-band top lies 0.07 eV below r²SCAN+rVV10's, and its conduction-band bottom 0.24 eV above r²SCAN+rVV10's, whose bands overlap by 0.02 eV with the supercell's settings. Since its bands meet or nearly do, r²SCAN+rVV10's edges needn't be the same states as HSE06's, so whatever rests on them is rough. Unless it is said below, a deep level stays put while those edges move, so its depth changes by that edge's shift.", "The level (0/−1) is shallow: no deeper state of its hole was found by a search that began in PBEsol, and a hydrogen-like model with a calculated band mass of 0.22 free-electron masses binds it by under 0.01 eV.", "At a charge of −1, its 6 nearest Se (at first 3.17 Å away) move by under 0.05 Å on average.", "These energies put the crystal 26 meV per atom above its competing phases of other formulas, which is within the functional's error, so it is taken as level with them, which narrows the chemical potentials' range or fixes them.", "With so narrow a gap in r²SCAN the bands are far from parabolic, so the band mass is rough, and so is a shallow level's depth.", "The remaining notes are on the crystal's structure and ground state.", "The ground state's bands, in r²SCAN+rVV10, touch or overlap only slightly, and that functional can close a real gap."]}, "run_times": {"this_property": ["Our DFT code, r²SCAN single point, 2 runs (15 atoms): 10 s (25 k-points) and 17 s (100 k-points) on 4 vCPUs (AMD EPYC).", "Our DFT code, r²SCAN single point (15 atoms, 245 k-points): 9 s on 16 vCPUs (AMD EPYC).", "Our DFT code, r²SCAN single point with band energies, 2 runs (15 atoms, 4×4×4 k-mesh): 11 s (bands at 51 k-points) and 30 s (bands at 249 k-points) on 16 vCPUs (AMD EPYC).", "Our DFT code, r²SCAN single point with band energies, 2 runs (15 atoms, 4×4×4 k-mesh): 16 s (bands at 7 k-points) and 23 s (bands at 17 k-points) on 4 vCPUs (AMD EPYC).", "Our DFT code, HSE06 single point with band energies, 2 runs (15 atoms, 50 k-points): 2.0 min (bands at 1 k-point) and 4.1 min (bands at 3 k-points) on 16 vCPUs.", "Our DFT code, r²SCAN single point with band energies (15 atoms, 4×4×4 k-mesh, bands at 4 k-points): 20 s on 4 vCPUs (Intel Xeon).", "Our DFT code, r²SCAN DFPT permittivity and Born charges with their ground state (15 atoms, 25 k-points): 6.4 min on 16 vCPUs (Intel Xeon).", "Our DFT code, HSE06 DFPT permittivity and Born charges with their ground state (15 atoms, 25 k-points): 63 min on 32 vCPUs (Intel Xeon).", "Our DFT code, r²SCAN DFPT Γ-point phonons with their ground state (15 atoms, 25 k-points): 32 min on 16 vCPUs (Intel Xeon).", "pydefect, finite-size charge corrections, 5 runs: 3 s each on 4 vCPUs (AMD EPYC), summing to 15 s.", "Its runs, timed or not, include those on the perfect crystal, and any on an element, but not those behind its hull of competing phases."]}}